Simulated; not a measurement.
{"formula": "Ba3CaSn2", "space_group": "Ibam", "property": "band gap under pressure", "method": {"name": "r²SCAN, from cells of slightly less and more volume with the shape and atoms relaxed, at 0 K", "program": "dft", "known_error": "In our tests of r²SCAN on nine mostly stiff crystals without moments, the gap's dE/d ln V was on average 1.0 eV from the measured one and its dE/dP 7 meV per GPa, though a soft crystal's error per GPa can be many times that."}, "notes": ["The slopes leave out spin–orbit coupling, which can change them."], "caution": "The crystal's structure or ground state is in some doubt; see the notes after the results.", "values": {"gap_slope_with_pressure_meV_per_GPa": -141, "gap_slope_with_log_volume_eV": 2.53, "least_direct_gap_slope_with_log_volume_eV": 2.53, "hydrostatic_bulk_modulus_GPa": 18.0}, "structure": {"cell": {"a": 7.947, "b": 17.17, "c": 7.553}, "sites": [["Ba", "4a", 0, 0, 0.25], ["Ba", "8j", 0.2141, 0.3167, 0], ["Ca", "4b", 0.5, 0, 0.25], ["Sn", "8j", 0.2264, 0.6164, 0]], "relaxed_in": "r²SCAN", "starting_structure": "a calculated one from the Alexandria database"}, "ground_state": {"method": "r²SCAN", "program": "dft", "energy_above_hull_meV_per_atom": 58, "band_gap_eV": 0.31, "band_gap_with_spin_orbit_eV": 0.24, "magnetic_order": "none"}, "notes_on_the_results": {"notes": ["With 1% less and more volume (steps of 0.01 in ln V), and the shape and atoms relaxed, the pressure changes by +0.18 and −0.18 GPa, which is a bulk modulus of 18.0 GPa. Each 1% of volume changes a by 0.68%, b by −0.01% and c by 0.33%.", "The r²SCAN gap changes by −26 meV when squeezed and by +25 meV when stretched, so dE/d ln V is 2.53 eV and dE/dP is −140.8 meV per GPa.", "The gap stays direct, so the least direct gap has nearly the same slope.", "The remaining notes are on the crystal's structure and ground state.", "In r²SCAN, a gap as narrow as this crystal's is often half the real one, or less."]}, "run_times": {"this_property": ["r²SCAN relaxation in a fixed cell, 8 runs (12 atoms, 75 k-points): from 6 s (2 steps) to 18 s (4 steps) on 16 vCPUs (AMD EPYC), summing to 95 s.", "r²SCAN single point with band energies, 3 runs (12 atoms, 48 k-points, bands at 26 k-points): 28 to 31 s each on 4 vCPUs (AMD EPYC), summing to 89 s.", "Together these used 31 vCPU-minutes."]}}